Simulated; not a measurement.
{"formula": "MgSiO3", "space_group": "Pbcn", "property": "refractive index and optical absorption", "method": {"name": "r²SCAN by independent particles, moved to HSE06's gap, without excitons, local fields, phonons or spin–orbit coupling", "program": "dft", "known_error": "In our tests on 54 crystals with direct gaps over 1.2 eV, it missed the refractive index measured below the gap by 3% on average, while Abbe numbers were about a quarter too high, and absorption near the edge was often only half the measured."}, "notes": ["The onsets share the error of HSE06's gap. In our tests on 19 crystals other than halides to which it gave over 6 eV, HSE06 missed the measured gap, mostly an edge of absorption, by 0.65 eV on average, and was usually too narrow.", "The remaining notes are on the crystal's structure and ground state.", "A real form can lie above another if it is made at high pressure or temperature. DFT can also misrank two forms, as r²SCAN puts rutile above anatase, and hcp Co above bcc.", "The gap in r²SCAN is typically 20 to 30% too narrow, by our tests."], "structure": {"cell": {"a": 9.263, "b": 8.726, "c": 5.317}, "sites": [["Mg", "4c", 0, 0.0962, 0.25], ["Mg", "4c", 0, 0.7371, 0.25], ["Si", "8d", 0.2078, 0.4088, 0.0663], ["O", "8d", 0.1181, 0.0939, 0.5783], ["O", "8d", 0.1231, 0.2502, 0.0696], ["O", "8d", 0.1504, 0.4753, 0.7901]], "relaxed_in": "r²SCAN", "starting_structure": "a measured one from the Crystallography Open Database"}, "values": {"refractive_index_at_long_wavelengths": 1.61, "electronic_permittivity": 2.59, "refractive_index_at_589_nm": 1.62, "refractive_index_at_589_nm_by_polarisation": {"along a": 1.63, "along b": 1.62, "along c": 1.62}, "birefringence_at_long_wavelengths": 0.011, "birefringence_at_589_nm": 0.011, "abbe_number": 80, "onset_of_direct_absorption_at_1_per_μm_eV": 7.16, "onset_above_band_gap_eV": 0.52, "onset_of_direct_absorption_at_10_per_μm_eV": 8.21, "direct_absorption_at_589_nm_per_μm": 0, "efficiency_of_an_ideal_solar_cell_0.5_μm_thick_by_direct_absorption_percent": 0.0}, "measured": ["Measured on MgSiO3 (Pbca): electronic permittivity 2.69 (along b, 60 K, polarised infrared reflectance).", "Measured on MgSiO3 (Pbca): electronic permittivity 2.66 (along c, 60 K, polarised infrared reflectance).", "Measured on MgSiO3 (clinoenstatite): refractive index 1.654 (at 589 nm, single value for biaxial crystal).", "Measured on MgSiO3 (clinoenstatite): refractive index 1.654 (at 589 nm, single listed index).", "Measured on MgSiO3 (clinoenstatite, P21/c): refractive index 1.66 (at 589 nm).", "Measured on MgSiO3 (enstatite): refractive index 1.65 (approximate average index).", "Measured on MgSiO3 (clinoenstatite): refractive index 1.66 (at 589 nm, single listed index).", "Measured on MgSiO3 (clinoenstatite, P21/c): refractive index 1.654 (at 589 nm).", "Measured on MgSiO3 (enstatite): refractive index 1.66 (at 589 nm, single listed value).", "Measured: size of the birefringence 0.01 (protoenstatite, at 589 nm)."], "ground_state": {"method": "r²SCAN", "program": "dft", "energy_above_hull_meV_per_atom": 6, "magnetic_order": "none"}, "notes_on_the_results": {"notes": ["Every transition is moved up by 1.09 eV, which makes the least direct gap 6.63 eV, as in HSE06. That is also its band gap.", "The transition across r²SCAN's least direct gap, at Γ, is weak: its Kane energy 2|p|²/m is 0.68 eV, as a mean over polarisations (0.00 along a, 0.00 along b and 2.0 along c). The first transition at that point whose mean Kane energy is 1 eV or more lies 0.75 eV higher.", "Direct absorption that is under 1 per μm, but can still matter in a thick piece, begins at the least direct gap of 6.63 eV.", "Some polarisation reaches 1 per μm at 6.69 eV, and at 7.39 eV all of them do, a spread of 0.70 eV. By axis, it is first reached at 7.39 eV along a, 7.38 eV along b and 6.69 eV along c.", "Up to 14 eV, the mean ε₂, smoothed, has a peak of 3.1 at 12.0 eV.", "The remaining notes are on the crystal's structure and ground state.", "The crystal lies 6 meV per atom above another structure of this formula, a measured one (COD 1548551) in space group P2_1/c."]}, "run_times": {"this_property": ["HSE06 single point (40 atoms, 18 k-points): 1.8 min on 16 vCPUs (AMD EPYC).", "r²SCAN single point with independent-particle optics, 2 runs (40 atoms, 54 k-points): 19 s (1 k-point for the optics, 73 empty bands) and 4.2 min (108 empty bands) on 16 vCPUs (AMD EPYC).", "Together these used 1.7 vCPU-hours."]}}